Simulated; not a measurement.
{"formula": "Co2Ge", "space_group": "P4/nmm", "property": "magnetic ground state among collinear orders", "method": {"name": "r²SCAN", "program": "dft", "known_error": "On metals of V to Ni other than oxides and halides in our tests, it told rightly whether a magnet has a net moment or is an antiferromagnet in 82 of 96, made strong magnets' net moments 14% too large on average, and gave moments to 13 of 22 that have no magnetic order. Its competing phases and elements may have used any of our builds. Put on one zero, their energies agreed within 0.13 meV per atom in nine of ten, but about one magnetic run in fifty ended in another state."}, "notes": ["The moments are spins alone, and a site's is that within a sphere whose radius is about 0.4 of its atom's shortest bond.", "A label such as Co1 counts that element's sites, in the structure's order.", "Moments that are too large can reverse the polarisation's sign, as they do in iron.", "r²SCAN puts the magnetic metals Cr, Fe and Co too low in energy beside many of their compounds, so one that has been made can seem unstable, most of all where that element is among its competing phases.", "In our tests r²SCAN made most magnetic metals' net moments too large, a few by over half. A weak moment can be several times too large, and even a large one may not be real."], "caution": "Some of these results are doubtful; see the notes after them.", "values": {"magnetic_order": "ferromagnetic", "kind_of_order_is_decided_in_this_method": true, "net_moment_μB_per_formula_unit": 2.46, "magnetisation_T": 0.78, "site_moments_μB": {"Co1": 1.27, "Co2": 1.45, "Ge": -0.06}, "spin_polarisation_at_fermi_level_percent": -33, "list_of_orders": [{"order": "parallel spins", "energy_meV_per_magnetic_atom": 0}, {"order": "spins opposed in none of the Co1–Co1 pairs at 2.50 Å, none of the Co1–Co2 pairs at 2.58 Å and all of the Co2–Co2 pairs at 3.27 Å", "energy_meV_per_magnetic_atom": 22}, {"order": "spins opposed in 1/4 of the Co1–Co1 pairs at 2.50 Å, 1/4 of the Co1–Co2 pairs at 2.58 Å and half of the Co2–Co2 pairs at 3.27 Å", "energy_meV_per_magnetic_atom": 45}, {"order": "spins opposed in all of the Co1–Co1 pairs at 2.50 Å, half of the Co1–Co2 pairs at 2.58 Å and all of the Co2–Co2 pairs at 3.27 Å", "energy_meV_per_magnetic_atom": 154}]}, "structure": {"origin_choice": 2, "cell": {"a": 3.532, "c": 5.891}, "sites": [["Co", "2a", 0.75, 0.25, 0], ["Co", "2c", 0.25, 0.25, 0.3208], ["Ge", "2c", 0.25, 0.25, 0.7197]], "relaxed_in": "r²SCAN", "starting_structure": "a calculated one from the Alexandria database"}, "ground_state": {"method": "r²SCAN", "program": "dft", "energy_above_hull_meV_per_atom": 145}, "notes_on_the_results": {"notes": ["By their coarse meshes of k-points, the list's energies can be several meV off.", "The polarisation is averaged over about 0.1 eV, and is negative since it favours the minority spin.", "Another structure of this formula, one from the Materials Project in space group Pnma, lies 63 meV per atom below the crystal.", "This is the lowest state found from 15 collinear starts. The list's distances and energies, per Co, are from rougher runs with fewer k-points, on the structure relaxed from parallel spins. With the two compared states relaxed and with the full k-points, the best other state lies 22 meV per Co higher. The list leaves out further states, from +53 up."]}}